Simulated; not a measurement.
{"formula": "V3InSb5", "space_group": "P6/mmm", "property": "Mössbauer parameters", "of": {"nucleus": "121Sb"}, "method": {"name": "r²SCAN+rVV10", "program": "dft", "known_error": "In our tests its isomer shifts missed 16 measured ones by 0.5 mm/s on average, and its quadrupole couplings missed 83 measured ones of various elements, three of them Sb's, by 10% in the median."}, "notes": ["The parameters are for atoms at rest. Velocities are for the γ ray of 37.13 keV. The coupling is eQVzz, for the ground level's tabulated quadrupole moment Q of −543 mb (Stone, IAEA, INDC(NDS)-0833, 2021). A site's number counts its element's sites in the structure's order.", "The hyperfine field rests on the calculated magnetic order, leaves out its orbital and dipolar parts, and isn't given as a value. At Sb in Pd₂MnSb it was 15% too large (Phys. Rev. C 13, OSTI 7362589).", "The isomer shift is against InSb, from the density at the nucleus by a straight line that is fitted to the measured shifts of 16 sites. In our tests that line put InSb itself at +0.47 mm/s, and not at zero. How well it ranks similar crystals hasn't been tested.", "Spin–orbit coupling is left out, which can move the gradients at and beside In and Sb. In our tests it moved some heavy elements' by next to nothing, and Bi's in Bi₂Se₃ by over half.", "The gradients are those of the magnetic state, whose order, uneven filling of the orbitals or slight distortion can give a site a gradient or an asymmetry that the structure's symmetry forbids.", "The remaining notes are on the crystal's structure and ground state.", "A non-collinear magnetic order, of which none was calculated, may be lower.", "r²SCAN+rVV10 can give a metal moments that are too large, or that the real one lacks, and can choose the wrong order."], "caution": "The crystal's structure or ground state is in some doubt; see the notes after the results.", "structure": {"cell": {"a": 5.415, "c": 8.583}, "sites": [["V", "3f", 0.5, 0, 0], ["In", "1b", 0, 0, 0.5], ["Sb", "1a", 0, 0, 0], ["Sb", "4h", "1/3", "2/3", 0.2686]], "relaxed_in": "r²SCAN+rVV10", "starting_structure": "a calculated one from the Open Quantum Materials Database"}, "values": {"sites": {"Sb1": {"isomer_shift_mm_per_s": 1.04, "quadrupole_coupling_mm_per_s": -17.11, "Vzz_1e21_V_per_m2": 39.0, "asymmetry": 0.01, "Vzz_axis": "along c", "contact_hyperfine_field_T": null}, "Sb2": {"isomer_shift_mm_per_s": -2.01, "quadrupole_coupling_mm_per_s": 14.59, "Vzz_1e21_V_per_m2": -33.3, "asymmetry": 0.04, "Vzz_axis": "along c", "contact_hyperfine_field_T": null}}, "mean_isomer_shift_mm_per_s": -1.4}, "ground_state": {"method": "r²SCAN+rVV10", "program": "dft", "energy_above_hull_meV_per_atom": 153, "magnetic_order": "ferrimagnetic", "kind_of_order_is_decided_in_this_method": false}, "notes_on_the_results": {"notes": ["At Sb1 the calculation gives a contact hyperfine field of −0.6 T, counted as positive along the crystal's net spin moment.", "At Sb2 the calculation gives a contact hyperfine field of +0.1 T, counted as positive along the crystal's net spin moment.", "By Löwdin's projections, Sb1's valence shell holds 1.60 s and 3.60 p electrons, of which the p orbital along the axis of Vzz holds 1.02 electrons, and the two across it 1.29 each on average; Sb2's valence shell holds 1.75 s and 3.35 p electrons, of which the p orbital along the axis of Vzz holds 1.32 electrons, and the two across it 1.02 each on average. These counts move charge from anions to cations, so they compare only between sites with like neighbours, and to about 0.03 electron. In our tests such counts followed large changes of a gradient, but not always those of about 10%. In a few test crystals an s electron was worth about −19 mm/s of shift, and a p electron +1.", "The remaining notes are on the crystal's structure and ground state.", "The magnetic order is undecided, since most of the net moment is that of V spins, alone or in chains or layers, on which the other spins' couplings largely cancel, and no order was obtained that differs only in that these alternate.", "In its magnetic order, a distortion strains the crystal by up to 0.4% and shifts atoms by up to 0.01 Å, which is averaged out in the structure that is given."]}, "run_times": {"this_property": ["r²SCAN+rVV10 single point with electric field gradients, 2 runs (9 atoms, spin-polarised): 59 s (1,008 k-points) and 97 s (2,048 k-points) on 16 vCPUs (AMD EPYC).", "r²SCAN+rVV10 single point (9 atoms, 500 k-points, spin-polarised): 42 s on 16 vCPUs (AMD EPYC).", "Together these used 53 vCPU-minutes."]}}